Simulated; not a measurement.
{"formula": "Sr2ZnMoO6", "space_group": "C2/m", "property": "electric field gradients and quadrupole couplings", "method": {"name": "r²SCAN", "program": "dft", "known_error": "In our tests on 74 crystals, 83 quadrupole couplings of various elements lay typically 10% from the measured ones, and within 25% four times in five, though small ones can be far off."}, "notes": ["The gradients are for atoms at rest. Vzz is the tensor's principal value of largest size. A coupling is the size of eQVzz/h, for the isotope's tabulated quadrupole moment Q (Stone, IAEA, INDC(NDS)-0833, 2021). A site's number counts its element's sites in the structure's order.", "The remaining notes are on the crystal's structure and ground state.", "The gap in r²SCAN is typically 20 to 30% too narrow, by our tests."], "values": {"sites": {"Sr": {"Vzz_1e21_V_per_m2": -2.79, "asymmetry": 0.54, "isotope": "87Sr", "quadrupole_coupling_size_MHz": 20.6, "highest_NQR_line_MHz": 3.34}, "Zn": {"Vzz_1e21_V_per_m2": 0.46, "asymmetry": 0.43, "Vzz_axis": "along b", "isotope": "67Zn", "quadrupole_coupling_size_MHz": 1.37, "highest_NQR_line_MHz": 0.398}, "Mo": {"Vzz_1e21_V_per_m2": 1.03, "asymmetry": 0.38, "isotope": "95Mo", "quadrupole_coupling_size_MHz": 0.547, "highest_NQR_line_MHz": 0.16}, "O1": {"Vzz_1e21_V_per_m2": 2.39, "asymmetry": 0.46, "isotope": "17O", "quadrupole_coupling_size_MHz": 1.48, "highest_NQR_line_MHz": 0.427}, "O2": {"Vzz_1e21_V_per_m2": 2.37, "asymmetry": 0.1, "isotope": "17O", "quadrupole_coupling_size_MHz": 1.47, "highest_NQR_line_MHz": 0.44}}}, "structure": {"cell": {"a": 9.682, "b": 5.588, "c": 5.64, "beta": 125.5}, "sites": [["Sr", "4i", 0.2504, 0, 0.747], ["Zn", "2a", 0, 0, 0], ["Mo", "2d", 0, 0.5, 0.5], ["O", "4i", 0.2608, 0, 0.204], ["O", "8j", 0.0299, 0.2591, 0.2917]], "relaxed_in": "r²SCAN", "starting_structure": "a calculated one from the Alexandria database"}, "ground_state": {"method": "r²SCAN", "program": "dft", "energy_above_hull_meV_per_atom": 3, "magnetic_order": "none"}, "run_times": {"this_property": ["r²SCAN single point with electric field gradients (10 atoms, 300 k-points): 22 s on 4 vCPUs (Intel Xeon)."]}}